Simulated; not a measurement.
{"formula": "Mg3Hg", "space_group": "P6_3/mmc", "property": "orbital make-up of the electronic states", "method": {"name": "r²SCAN, with Löwdin's projections of the states", "program": "our DFT code", "known_error": "In our tests on 61 crystals, our DFT code and VASP agreed within 0.05 eV on a centre and 1 point on a share nine times in ten, but another choice of orbitals often changes a share by 10 to 60% of itself, and typically moves a centre by 0.1 eV, or by 0.3 for an early metal's d and 0.7 for a metal's p."}, "notes": ["Our DFT code projects the states on free atoms' orbitals, made orthogonal by Löwdin's method, and our own script averages over energy, so counts and shares are approximate.", "A shell's centre is the mean energy of the middle 80% of its filled states, over all its element's atoms, and its marks are the means around their 10% and 90% points. Its count includes its share of the bonds, so a formally empty shell has one too.", "Energies are from the Fermi level, and states are counted down to −17 eV. A shell may have gaps between its marks, so its centre is a mean and needn't be a level. Weight in a distant band can pull a mark far out, and the centre too.", "Densities of states are of both spins, and are converged to about 5%, except beside narrow peaks and in dips. Those at the Fermi level are averaged over about 0.1 eV, so beside a steep edge they take in its tail.", "These states are calculated without spin–orbit coupling, which would split Hg 5d."], "caution": "Some of these results are doubtful; see the notes after them.", "structure": {"cell": {"a": 4.82, "c": 8.598}, "sites": [["Mg", "2b", 0, 0, 0.25], ["Mg", "4f", "1/3", "2/3", 0.5781], ["Hg", "2c", "1/3", "2/3", 0.25]], "relaxed_in": "r²SCAN", "starting_structure": "a calculated one from the Materials Project"}, "values": {"filled_shells": {"Hg 5d": {"electrons_per_atom": 9.9, "centre_eV": -8.35, "lower_mark_eV": -8.5, "upper_mark_eV": -8.2}}, "states_at_the_fermi_level_per_eV_per_atom": 0.26, "mean_states_per_eV_per_atom_in_ranges_from_the_fermi_level": {"−1.5 to 0 eV": 0.28, "−0.3 to 0 eV": 0.21, "0 to 0.3 eV": 0.33, "0 to 1.5 eV": 0.32}, "shares_at_the_fermi_level_percent": {"Hg 5d": 1, "the rest": 99}, "states_at_the_fermi_level_per_eV_per_atom_of_its_element": {"Hg 5d": 0.011}}, "ground_state": {"method": "r²SCAN", "program": "our DFT code", "energy_above_hull_meV_per_atom": 28, "magnetic_order": "none"}, "notes_on_the_results": {"notes": ["Within 1.5 eV of the Fermi level the density of states, per eV and atom and averaged over about 0.1 eV, is highest (0.44) at −1.40 eV. Within 1.5 eV of the Fermi level it is lowest (0.19) at −0.30 eV.", "The rest of the states lies in shells that aren't named, such as most elements' outer s, or in no orbital, as between the atoms. At the Fermi level it is so large that the named shells are a poor description. Most metals' empty p shells aren't projected on, so their neighbours' counts and shares take in part of that weight.", "The remaining notes are on the crystal's structure and ground state.", "Another structure of this formula, one from the Materials Project in space group P6_3/mmc too but with its atoms arranged differently, lies 14 meV per atom below the crystal."]}, "run_times": {"this_property": ["Our DFT code, r²SCAN single point with density of states (8 atoms, 324 k-points, 2,048-point k-mesh for the density of states): 24 s on 4 vCPUs (AMD EPYC)."]}}